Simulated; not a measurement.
{"formula": "KNaGa2I4", "space_group": "P2/m", "property": "refractive index and optical absorption", "method": {"name": "r²SCAN+rVV10 by independent particles, moved to HSE06's gap, without excitons, local fields, phonons or spin–orbit coupling", "program": "dft", "known_error": "In our tests on 54 crystals with direct gaps over 1.2 eV, it missed the refractive index measured below the gap by 3% on average, while Abbe numbers were about a quarter too high, and absorption near the edge was often only half the measured."}, "notes": ["If p, d or f levels of I form a band edge, spin–orbit coupling mixes them, which can brighten a weak or forbidden transition, though not one that parity forbids, and can shrink the spread between polarisations.", "The onsets share the error of HSE06's gap. In our tests on 31 oxides and halides of Zn, Cd, Ga, In, Ge, Sn or Sb, HSE06's gap was nearly always narrower than the measured one, by 0.55 eV on average.", "Coordinates of k are in the reciprocal axes of the conventional cell.", "The remaining notes are on the crystal's structure and ground state.", "The gap of a halide in r²SCAN+rVV10 is typically 25 to 35% too narrow, by our tests."], "caution": "Some of these results are doubtful; see the notes after them.", "structure": {"cell": {"a": 8.139, "b": 4.682, "c": 8.153, "beta": 109.28}, "sites": [["K", "1a", 0, 0, 0], ["Na", "1f", 0, 0.5, 0.5], ["Ga", "1e", 0.5, 0.5, 0], ["Ga", "1g", 0.5, 0, 0.5], ["I", "2m", 0.2501, 0, 0.7391], ["I", "2n", 0.2582, 0.5, 0.2642]], "relaxed_in": "r²SCAN+rVV10", "starting_structure": "a calculated one from the Alexandria database"}, "values": {"refractive_index_at_long_wavelengths": 2.17, "electronic_permittivity": 4.69, "refractive_index_at_589_nm": 2.29, "refractive_index_at_589_nm_by_polarisation": {"nearly perpendicular to the bc plane": 2.27, "along b": 2.3, "at 3° from c": 2.3}, "birefringence_at_long_wavelengths": 0.02, "birefringence_at_589_nm": 0.027, "abbe_number": 13, "onset_of_direct_absorption_at_1_per_μm_eV": 3.47, "onset_above_band_gap_eV": 0.31, "onset_of_direct_absorption_at_10_per_μm_eV": 4.11, "direct_absorption_at_589_nm_per_μm": 0, "efficiency_of_an_ideal_solar_cell_0.5_μm_thick_by_direct_absorption_percent": 1.9}, "ground_state": {"method": "r²SCAN+rVV10", "program": "dft", "energy_above_hull_meV_per_atom": 117, "magnetic_order": "none"}, "notes_on_the_results": {"notes": ["Every transition is moved up by 0.41 eV, which makes the least direct gap 3.16 eV, as in HSE06. That is also its band gap.", "The transition across r²SCAN+rVV10's least direct gap, at the zone-boundary point k = (0.5, 0, 0), is weak: its Kane energy 2|p|²/m is 0.72 eV, as a mean over polarisations. The first transition at that point whose mean Kane energy is 1 eV or more lies 1.17 eV higher.", "Direct absorption that is under 1 per μm, but can still matter in a thick piece, begins at the least direct gap of 3.16 eV.", "Some polarisation reaches 1 per μm at 3.21 eV, and at 3.58 eV all of them do, a spread of 0.36 eV. The first polarisation lies nearly perpendicular to the bc plane and the last nearly perpendicular to the ab plane, 77° apart.", "Up to 10 eV, the mean ε₂, smoothed by 0.1 eV, has peaks of 12 at 4.9 eV, 8.0 at 6.2 eV and 3.6 at 7.7 eV.", "Sunlight (AM1.5G) offers 1.2 mA/cm² above the band gap of 3.16 eV, of which a film 500 nm thick on a mirror, with no reflection at its front, absorbs 0.7. With only the radiative loss of a perfect absorber with that gap, a film's efficiency would be 1.9%.", "Spin–orbit coupling, which is left out, narrows the least direct gap by 0.09 eV, and may move the onsets by as much."]}, "run_times": {"this_property": ["HSE06 single point with band energies (8 atoms, 45 k-points, bands at 10 k-points): 23 s on 16 vCPUs (Intel Xeon).", "r²SCAN+rVV10 single point with independent-particle optics (8 atoms, 54 k-points, 106 bands, k·p interpolation between the k-points): 63 s on 4 vCPUs (Intel Xeon).", "r²SCAN+rVV10 single point with independent-particle optics (8 atoms, 54 k-points, 1 k-point for the optics, 21 empty bands): 26 s on 4 vCPUs (Intel Xeon).", "Together these used 12 vCPU-minutes."]}}